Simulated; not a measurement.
{"formula": "PtInF6", "space_group": "P-1", "property": "Bader charges", "method": {"name": "r²SCAN, with Bader's analysis of the density", "program": "our DFT code", "known_error": "In our tests on over 100 crystals, our DFT code's and VASP's mean charges of an element differed by 0.01 e in the median, and by about 0.3 e at most, in perchlorates, where our DFT code's match a calculation with all the electrons."}, "notes": ["A Bader charge is not an oxidation state: in a salt it's usually smaller, and in an alloy it also counts how the atoms share the space.", "Our own script averages the atoms' charges, and gives any maximum of the density on a bond between two like atoms of a non-metal or metalloid to those atoms.", "The values leave out spin–orbit coupling.", "The remaining notes are on the crystal's structure and ground state.", "With spin–orbit coupling a gap in r²SCAN is usually too narrow, so it needn't be nearer the real one than the gap without.", "The magnetic orders were compared without spin–orbit coupling, which is strong on Pt, and can change which is lowest.", "r²SCAN can choose the wrong magnetic order, or give one to a crystal that really has none."], "caution": "The crystal's structure or ground state is in some doubt; see the notes after the results.", "values": {"mean_charges_e": {"Pt": 1.73, "In": 2.22, "F": -0.66}, "mean_basin_volumes_Å3": {"Pt": 14.6, "In": 11.3, "F": 14.2}}, "structure": {"cell": {"a": 5.022, "b": 5.111, "c": 5.601, "alpha": 89.51, "beta": 64.25, "gamma": 62.04}, "sites": [["Pt", "1a", 0, 0, 0], ["In", "1g", 0, 0.5, 0.5], ["F", "2i", 0.1462, 0.0969, 0.2463], ["F", "2i", 0.1668, 0.2333, 0.7544], ["F", "2i", 0.4807, 0.4216, 0.2618]], "relaxed_in": "r²SCAN", "starting_structure": "a calculated one from the Alexandria database"}, "ground_state": {"method": "r²SCAN", "program": "our DFT code", "energy_above_hull_meV_per_atom": 71, "magnetic_order": "antiferromagnetic"}, "notes_on_the_results": {"notes": ["The remaining notes are on the crystal's structure and ground state.", "Without a U, the gap in r²SCAN of a compound with moments on an open d shell can be several times too narrow."]}, "run_times": {"this_property": ["Our DFT code, r²SCAN single point with Bader charges (16 atoms, 192 k-points, spin-polarised): 43 s on 16 vCPUs (AMD EPYC)."]}}